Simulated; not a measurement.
{"formula": "Na2O", "space_group": "Fm-3m", "property": "relaxed structure and ground state", "method": {"name": "RPBE", "program": "dft", "in_general": "The crystal is relaxed with density functional theory in a plane-wave PAW code, using RPBE, a GGA functional, with spin. DFT starts from a learned potential's guess (PET-MAD or PET-OMat) where that lies near the starting structure, and from the starting structure too where the guess goes far. A few collinear magnetic orders are tried wherever a moment survives, and the relaxation keeps the starting symmetry unless such an order lowers it. All this is at 0 K, for perfectly ordered crystals, without zero-point energy, spin–orbit coupling, a Hubbard U or long-range dispersion forces."}, "structure": {"cell": {"a": 5.694}, "sites": [["Na", "8c", 0.25, 0.25, 0.25], ["O", "4a", 0, 0, 0]], "relaxed_in": "RPBE", "starting_structure": "a measured one from the Crystallography Open Database", "before_relaxation": {"space_group": "Fm-3m", "cell": {"a": 5.55}, "sites": [["Na", "8c", 0.25, 0.25, 0.25], ["O", "4a", 0, 0, 0]]}}, "values": {"volume_Å3_per_atom": 15.38, "density_g_per_cm3": 2.23, "formation_energy_eV_per_atom": -1.092, "band_gap_eV": 1.83, "least_direct_gap_eV": 1.83, "magnetic_order": "none"}, "measured": ["Measured at an unlisted temperature: a = 5.550 Å (Zintl et al., Zeitschrift für Elektrochemie und angewandte physikalische Chemie 40, 588, 1934; COD 1010876). Cells that old were often given in kX units, and so may be 0.2% too short. The relaxed volume is 8.0% larger."], "notes_on_the_results": {"notes": ["Relaxed Na₂O: space group Fm-3m, 3 atoms in the primitive cell, 15.38 Å³ per atom, 2.23 g/cm³", "Neighbours: Na has 4 O at 2.47 Å [NaO₄ tetrahedron]. O has 8 Na at 2.47 Å [ONa₈ cube]. The shortest Na–Na distance is 2.85 Å.", "Formation energy: −1.092 eV per atom, from bcc Na (space group Im-3m) and O₂ molecules.", "Magnetism: no moments survive from a start with parallel spins.", "Band gap (RPBE): 1.83 eV, direct, at Γ. The valence bands are as high at a point near k = (0.2, 0.2, 0), to within 0.01 eV. Here k is in the reciprocal axes of the conventional cell."]}, "run_times": {"this_calculation": ["RPBE single point, 2 runs (3 atoms): 4 s (6×6×6 k-mesh, spin-polarised) and 4 s (9×9×9 k-mesh) on 4 vCPUs (AMD EPYC).", "RPBE relaxation (3 atoms, 6×6×6 k-mesh, 6 steps): 5 s on 4 vCPUs (AMD EPYC).", "RPBE single point with band energies, 2 runs (3 atoms, 6×6×6 k-mesh): 3 s (bands at 52 k-points) and 3 s (bands at 9 k-points) on 4 vCPUs (AMD EPYC).", "Together these used 76 vCPU-seconds."]}}